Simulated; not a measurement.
{"fragment": "hfac", "formula": "C5HO2F6", "abbreviations": {"hfac": "hexafluoroacetylacetonate, C5HO2F6"}, "face": "θ-CuAl₂(101)", "about": "Part of a network of reactions for the thermal atomic layer deposition of CuAl2 on itself. The slab was cut from the crystal at rev-vdW-DF2's lattice (a = 6.044, c = 4.870 Å), and is 6.3 Å thick, with its lowest 42% of atoms held and Al and Cu outermost. In rev-vdW-DF2 its surface energy is 20% above that of the lowest face that was tried, (001), at chemical potentials midway between those of the film's equilibria with its two neighbouring solids. In rev-vdW-DF2's tests of this slab with Cl, CO and an adatom, a finer k-mesh than the energies' moved an energy of adsorption by up to 0.03 eV (2.5%), a wider cell (where the site was the same) by 0.01 eV (1.1%), and more held layers by 0.11 eV (10.4%), where the percentages are of those energies' mean size. By rev-vdW-DF2's static energies this ending would take up more Al even at the film's Al-poor limit, so a lone fragment here binds to a face that would probably be partly covered. The film is taken to be this form of the crystal, though it may grow in another, or be amorphous.", "method": "Plane-wave PAW DFT. rev-vdW-DF2 made the structures and vibrations, from starts that learned potentials proposed, and r²SCAN+rVV10, optB88-vdW and RPBE are single points on those structures. optB88-vdW is close kin to rev-vdW-DF2, so their agreement shows little, and RPBE has no dispersion, so it binds large fragments too weakly. A star marks what is adsorbed. Each fragment is alone in its cell on a clean face, where a film that grows is crowded and rough. Energies are electronic, with no zero-point energy unless they say so. The slab is Al64Cu32, with its lowest 40 atoms held, in a cell of 1.88 nm² by 22.5 Å, with a dipole correction. Its k-mesh is 2×2 shifted for structures and 2×2 shifted for energies, which are extrapolated from a Gaussian smearing of 0.2 eV. Each energy had a search for lower electronic states. rev-vdW-DF2's also tested for a magnet, and the other methods have spin only where it found one. Free molecules and solids were relaxed in rev-vdW-DF2 too, in cells and meshes of their own, and each method has one cutoff for them and the slab. Atoms count as bonded within 1.22 times the sum of their covalent radii plus 0.1 Å, and hollows of different stacking aren't told apart. Wavenumbers are with the slab held still, so by the reduced mass the stretch of a bond to one of its atoms is too low, by up to about half where that atom is much the lighter.", "search": "The learned potential PET-MAD relaxed 112 starts, which were made by docking it at random sites. It then tried 96 changes to the lowest. Another learned potential relaxed 144 more starts. DFT relaxed 4 of the proposed structures.", "known_errors": ["Against 9 binding energies of H, O and small molecules on Ru, Rh and Ir, derived from measurements, the mean absolute error was 0.33 eV (29% of the mean size) in rev-vdW-DF2, 0.49 (43%) in r²SCAN+rVV10, 0.33 (29%) in optB88-vdW and 0.29 (25%) in RPBE. In rev-vdW-DF2, all of them were too strong. RPBE's error is mostly that of NH₃ and two alkanes, which it binds too weakly or not at all. In rev-vdW-DF2, 7 differences between them of over 0.2 eV (0.61 on average) were 25% off, and 100% had the right sign. So rev-vdW-DF2 missed our pass mark (0.2 eV and 25%, with differences under 50% off and 85% right in sign). Trends between faces are barely tested. No measured case had a halogen, a precursor or a large ligand, or was on Mo or a compound.", "A random 75 early fragments were searched again, about three times as hard and from another seed. In rev-vdW-DF2 that found a state over 0.1 eV lower (3% of a mean formation energy) in 6 of them, by at most 0.8 eV. The larger ones among them had had about 50 to 65 starts on PET-MAD, where later ones have 112."], "first_starts_that_became_something_else_on_PET-MAD": {"CF2C(O)CHC(CF3)O* + F*": 25, "CF3C(O)CHC(CF)O* + 2 F*": 3, "CF2C(O)CHC(CF)O* + 3 F*": 1, "CF2C(O)CHC(CF2)O* + 2 F*": 1, "others": 1}, "formation_energy_eV": {"reaction": "2 H2O(g) + 5 CH4(g) + 6 HF(g) → hfac* + 14.5 H2(g)", "rev-vdW-DF2": 7.54, "r²SCAN+rVV10": 8.07, "optB88-vdW": 7.05, "RPBE": 10.99, "range": "3.94 eV, 47% of their mean size (1.02 eV without RPBE)", "signs": "agree"}, "in_rev-vdW-DF2": {"bonded": "O to 1 Al; C to 1 Cu; C to 1 Al; O to 2 Al; F to 1 Al", "bonds_to_the_slab_Å": {"O1–Al(s)": [1.87], "C3–Cu(s)": [2.13], "C5–Al(s)": [2.08], "O6–Al(s)": [1.88, 1.94], "F8–Al(s)": [2.28]}, "own_bonds_Å": {"O1–C2": 1.32, "C2–C3": 1.4, "C3–C5": 1.5, "C5–O6": 1.48, "C5–C7": 1.51, "C7–F8": 1.41, "C7–F9": 1.36, "C7–F10": 1.34, "C2–C11": 1.52, "C11–F12": 1.35, "C11–F13": 1.35, "C11–F14": 1.35}, "bader_charge_e": -2.64, "bader_charges_e": {"O1": -1.3, "C2": 0.65, "C3": -0.13, "C5": -0.06, "O6": -1.44, "C7": 1.64, "F8": -0.68, "F9": -0.63, "F10": -0.63, "C11": 1.75, "F12": -0.64, "F13": -0.61, "F14": -0.64}, "work_function_eV": {"clean": 4.58, "with_it": 4.76}, "d_band_centre_of_the_bonded_atoms_when_clean_eV": -3.3, "largest_move_of_a_slab_atom_Å": 0.81, "poses_and_their_eV_above_it_on_the_structures_mesh": [["O to 1 Al; C to 1 Cu; C to 1 Al; O to 2 Al; F to 1 Al", 0.0], ["O to 2 Al (×2); C to 1 Cu (×2); C to 1 Al", 0.08], ["O to 2 Al (×2); C to 1 Al; C to 1 Cu (×2)", 0.12], ["O to 1 Al (×2); C to 1 Cu", 0.15]], "structure_Å": "O1 0.00 0.00 1.50; C2 -0.74 -1.02 1.88; C3 -2.08 -1.18 1.49; H4 -2.69 -1.91 2.03; C5 -2.66 0.12 1.01; O6 -3.68 0.06 -0.06; C7 -3.35 0.77 2.19; F8 -4.07 1.91 1.77; F9 -4.29 0.00 2.80; F10 -2.49 1.19 3.13; C11 -0.08 -1.94 2.90; F12 1.15 -2.34 2.52; F13 0.06 -1.27 4.07; F14 -0.82 -3.04 3.15; Al(s) -0.94 0.96 0.20; Cu(s) -1.45 -2.23 -0.25; Al(s) -3.20 -0.94 -1.65; Al(s) -4.15 1.82 -0.51"}, "notes_on_the_results": {"doubts": ["It moves an atom of the slab by 0.81 Å, so it doesn't simply lie on the face as that was cut."]}, "run_times": ["a search for a fragment's poses with the learned potential PET-MAD (110 atoms): 1,137 s on 16 vCPUs (AMD EPYC).", "relaxations with a learned potential, and not DFT (110 atoms): 40 s on one shared H100.", "rev-vdW-DF2 relaxation of a slab, 5 runs (96 to 110 atoms): 112 to 1,064 s each on 16 vCPUs (AMD EPYC, Intel Xeon).", "rev-vdW-DF2 single point on a slab, with a search for lower electronic states, 4 runs (96 to 110 atoms): 22 to 236 s each on 16 vCPUs (AMD EPYC, Intel Xeon).", "r²SCAN+rVV10 single point on a slab, with a search for lower electronic states, 2 runs (96 to 110 atoms): 81 to 147 s each on 16 vCPUs (AMD EPYC).", "optB88-vdW single point on a slab, with a search for lower electronic states, 2 runs (96 to 110 atoms): 64 to 97 s each on 16 vCPUs (Intel Xeon).", "RPBE single point on a slab, with a search for lower electronic states, 2 runs (96 to 110 atoms): 20 to 42 s each on 16 vCPUs (AMD EPYC).", "rev-vdW-DF2 force constants of an adsorbate by finite differences in the DFT code, 3 runs (110 atoms): 1,064 to 2,078 s each on 16 vCPUs (Intel Xeon)."]}